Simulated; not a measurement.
{"formula": "Fr2VBr6", "space_group": "I4/mmm", "property": "magnetic ground state among collinear orders", "method": {"name": "r²SCAN+U+rVV10 (U = 1 eV on V)", "program": "dft", "known_error": "On oxides and halides with a U in our tests, it told rightly whether a magnet has a net moment or is an antiferromagnet in 158 of 184, missed measured ordered moments by 0.3 μB on average, and gave an order to 10 of 11 that really have none."}, "notes": ["The moments are spins alone, and a site's is that within a sphere whose radius is about 0.4 of its atom's shortest bond.", "A label such as Br2 counts that element's sites, in the structure's order.", "The values with spin–orbit coupling rest on a further run, with no atom moved and the spins started along c. All the others leave it out.", "Nearly all the compounds of Fr from which the hull is built are copies of like elements' compounds, so a missing competing phase is likelier than usual.", "In our tests on five chlorides and bromides, the gap in r²SCAN with a U was up to 1.5 eV too narrow.", "A U can give moments to a compound with one d electron that really has none, as it does the metal SrVO₃, and VO₂, whose ions really pair.", "With a U, an order of the d orbitals can distort a crystal far more than it really does."], "caution": "Some of these results are doubtful; see the notes after them.", "structure": {"cell": {"a": 7.529, "c": 10.839}, "sites": [["Fr", "4d", 0, 0.5, 0.25], ["V", "2a", 0, 0, 0], ["Br", "4e", 0, 0, 0.2317], ["Br", "8h", 0.2335, 0.2335, 0]], "relaxed_in": "r²SCAN+U+rVV10 (U = 1 eV on V)", "starting_structure": "a guess, made by putting other elements into another crystal's structure, with its cell estimated from like compounds, by learned potentials and a fit to DFT's volumes"}, "values": {"magnetic_order": "ferromagnetic", "kind_of_order_is_decided_in_this_method": false, "net_moment_μB_per_formula_unit": 1.0, "magnetisation_T": 0.038, "site_moments_μB": {"V": 1.09, "Br2": -0.03}, "with_spin_orbit": {"sizes_of_spin_moments_μB": {"V": 1.09}, "net_spin_moment_μB_per_formula_unit": 1.01}, "without_it_on_the_same_k_points": {"sizes_of_spin_moments_μB": {"V": 1.09}, "net_spin_moment_μB_per_formula_unit": 1.0}, "list_of_orders": [{"order": "parallel spins", "energy_meV_per_magnetic_atom": 0}, {"order": "spins opposed in all of the V–V pairs at 7.53 Å and half at 7.60 Å", "energy_meV_per_magnetic_atom": 0.3}, {"order": "spins opposed in half of the V–V pairs at 7.53 Å and half at 7.60 Å", "energy_meV_per_magnetic_atom": 0.3}, {"order": "spins opposed in none of the V–V pairs at 7.53 Å and all at 7.60 Å", "energy_meV_per_magnetic_atom": 1.1}]}, "ground_state": {"method": "r²SCAN+U+rVV10", "program": "dft", "energy_above_hull_meV_per_atom": 5}, "notes_on_the_results": {"notes": ["By their coarse meshes of k-points, the list's energies can be several meV off.", "The crystal's relaxation began in space group Fm-3m with 9 atoms in the primitive cell, and didn't keep that symmetry.", "The magnetic order is undecided, since the lowest states are too close to rank with confidence. One of them has opposed spins and no net moment, and the values are for another. The spins lie 7.5 Å or more apart and hardly couple, so they would be paramagnetic at all but the lowest temperatures.", "This is the lowest state found from five collinear starts. The list's distances and energies, per V, are from rougher runs with fewer k-points, on the structure relaxed from parallel spins. With the full k-points, and relaxed only where that promised a gain, the best other state lies 0.3 meV per V higher. The gap depends on the order: in r²SCAN+U+rVV10 and on the same k-points, another state, with opposed spins and no net moment, has a gap that is 0.15 eV wider. The list leaves out the state without moments, which lies at +854.", "The electrons with a U may settle in several states, and this is the lowest that a search found in this cell. The orbitals with a U have less symmetry than the starting structure, and the atoms were free to follow. A run that starts from free atoms' orbitals, with high parallel spins, ends instead in a metal. Before DFT's relaxation, which may have begun from a structure that a learned potential had relaxed, that lies 41 meV per atom above the lowest state that a search of the orbitals finds."]}}